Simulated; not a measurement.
{"formula": "KNbO3", "space_group": "R3m", "property": "electric field gradients and quadrupole couplings", "method": {"name": "r²SCAN", "program": "dft", "known_error": "In our tests on 74 crystals, 83 quadrupole couplings of various elements lay typically 10% from the measured ones, and within 25% four times in five, though small ones can be far off."}, "notes": ["The gradients are for atoms at rest. Vzz is the tensor's principal value of largest size. A coupling is the size of eQVzz/h, for the isotope's tabulated quadrupole moment Q (Stone, IAEA, INDC(NDS)-0833, 2021).", "The remaining notes are on the crystal's structure and ground state.", "The gap in r²SCAN is typically 20 to 30% too narrow, by our tests."], "structure": {"cell": {"a": 5.68, "c": 6.985}, "sites": [["K", "3a", 0, 0, 0], ["Nb", "3a", 0, 0, 0.4877], ["O", "9b", 0.1656, 0.8344, 0.3499]], "relaxed_in": "r²SCAN", "starting_structure": "a calculated one from the Materials Project"}, "values": {"sites": {"K": {"Vzz_1e21_V_per_m2": 0.04, "asymmetry": 0.0, "isotope": "39K", "quadrupole_coupling_size_MHz": 0.058, "highest_NQR_line_MHz": 0.029}, "Nb": {"Vzz_1e21_V_per_m2": 2.08, "asymmetry": 0.0, "Vzz_axis": "along c", "isotope": "93Nb", "quadrupole_coupling_size_MHz": 16.1, "highest_NQR_line_MHz": 2.68}, "O": {"Vzz_1e21_V_per_m2": 2.03, "asymmetry": 0.06, "isotope": "17O", "quadrupole_coupling_size_MHz": 1.25, "highest_NQR_line_MHz": 0.376}}}, "measured": ["The measured quadrupole coupling of its Nb atoms is 23.1 MHz, for ⁹³Nb, for the crystal whose published structure has space group Amm2 (quoted by Lynch, thesis, 2017).", "The measured asymmetry of the field gradient of its Nb atoms is 0.8, for the crystal whose published structure has space group Amm2 (quoted by Lynch, thesis, 2017)."], "ground_state": {"method": "r²SCAN", "program": "dft", "energy_above_hull_meV_per_atom": 0, "magnetic_order": "none"}, "notes_on_the_results": {"notes": ["By Löwdin's projections, Nb's d orbitals hold 3.10 electrons, and dxy + dx²−y² − (dxz + dyz)/2 − dz² is +0.03, with z along the axis of Vzz. These counts move charge from anions to cations, so they compare only between sites with like neighbours, and to about 0.03 electron. A positive imbalance makes Vzz more positive, but uneven p orbitals, which aren't counted, often outweigh it."]}, "run_times": {"this_property": ["r²SCAN single point with electric field gradients (5 atoms, 9×9×9 k-mesh): 7 s on 4 vCPUs (AMD EPYC).", "r²SCAN single point (5 atoms, 9×9×9 k-mesh): 9 s on 4 vCPUs (AMD EPYC).", "Together these used 64 vCPU-seconds."]}}